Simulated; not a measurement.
{"formula": "Be2SnSiP4", "space_group": "I-4", "property": "Mössbauer parameters", "of": {"nucleus": "119Sn"}, "method": {"name": "r²SCAN", "program": "dft", "known_error": "In our tests its isomer shifts missed 27 measured ones by 0.12 mm/s on average, and its splittings were typically a quarter off, and too large for tin(II)."}, "notes": ["The parameters are for atoms at rest. Velocities are for the γ ray of 23.87 keV. The splitting has the sign of eQVzz, for the excited level's tabulated quadrupole moment Q of −132 mb (Stone, IAEA, INDC(NDS)-0833, 2021).", "The isomer shift is against CaSnO₃ or SnO₂, from the density at the nucleus by a straight line that is fitted to the measured shifts of 27 sites. How well it ranks similar crystals hasn't been tested.", "Spin–orbit coupling is left out, which can move the gradients at and beside Sn. In our tests it moved some heavy elements' by next to nothing, and Bi's in Bi₂Se₃ by over half.", "The remaining notes are on the crystal's structure and ground state.", "The gap in r²SCAN is typically 20 to 30% too narrow, by our tests."], "structure": {"cell": {"a": 5.262, "c": 10.539}, "sites": [["Be", "2a", 0, 0, 0], ["Be", "2c", 0, 0.5, 0.25], ["Sn", "2b", 0, 0, 0.5], ["Si", "2d", 0, 0.5, 0.75], ["P", "8g", 0.2187, 0.2283, 0.1327]], "relaxed_in": "r²SCAN", "starting_structure": "a calculated one from the Open Quantum Materials Database"}, "values": {"sites": {"Sn": {"isomer_shift_mm_per_s": 1.62, "quadrupole_splitting_mm_per_s": 0.06, "Vzz_1e21_V_per_m2": -0.78, "asymmetry": 0, "Vzz_axis": "along c"}}}, "ground_state": {"method": "r²SCAN", "program": "dft", "energy_above_hull_meV_per_atom": 18, "magnetic_order": "none"}, "notes_on_the_results": {"notes": ["By Löwdin's projections, Sn's valence shell holds 1.24 s and 2.20 p electrons, of which the p orbital along the axis of Vzz holds 0.75 electrons, and the two across it 0.73 each on average. These counts move charge from anions to cations, so they compare only between sites with like neighbours, and to about 0.03 electron. In our tests an imbalance of under 0.2 electron followed the gradient poorly. In a few test crystals an s electron was worth about +3.6 mm/s of shift, and a p electron −0.4."]}, "run_times": {"this_property": ["r²SCAN single point with electric field gradients (8 atoms, 245 k-points): 6 s on 4 vCPUs (AMD EPYC).", "r²SCAN single point (8 atoms, 245 k-points): 7 s on 4 vCPUs (AMD EPYC).", "Together these used 52 vCPU-seconds."]}}